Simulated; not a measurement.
{"formula": "KLiSb2Cl8", "space_group": "P-1", "property": "Mössbauer parameters", "of": {"nucleus": "121Sb"}, "method": {"name": "r²SCAN+rVV10", "program": "dft", "known_error": "In our tests its isomer shifts missed 16 measured ones by 0.5 mm/s on average, and its quadrupole couplings missed 83 measured ones of various elements, three of them Sb's, by 10% in the median."}, "notes": ["The parameters are for atoms at rest. Velocities are for the γ ray of 37.13 keV. The coupling is eQVzz, for the ground level's tabulated quadrupole moment Q of −543 mb (Stone, IAEA, INDC(NDS)-0833, 2021).", "The isomer shift is against InSb, from the density at the nucleus by a straight line that is fitted to the measured shifts of 16 sites. In our tests that line put InSb itself at +0.47 mm/s, and not at zero. How well it ranks similar crystals hasn't been tested.", "Spin–orbit coupling is left out, which can move the gradients at and beside Sb. In our tests it moved some heavy elements' by next to nothing, and Bi's in Bi₂Se₃ by over half.", "The remaining notes are on the crystal's structure and ground state.", "The gap of a halide in r²SCAN+rVV10 is typically 25 to 35% too narrow, by our tests."], "values": {"sites": {"Sb": {"isomer_shift_mm_per_s": -7.5, "quadrupole_coupling_mm_per_s": 6.84, "Vzz_1e21_V_per_m2": -15.6, "asymmetry": 0.63, "Vzz_axis": "at 38° to its shortest bond (to Cl)"}}}, "structure": {"cell": {"a": 5.96, "b": 6.43, "c": 8.876, "alpha": 92.75, "beta": 91.57, "gamma": 85.57}, "sites": [["K", "1a", 0, 0, 0], ["Li", "1b", 0, 0, 0.5], ["Sb", "2i", 0.496, 0.4943, 0.7346], ["Cl", "2i", 0.2078, 0.8226, 0.7083], ["Cl", "2i", 0.2708, 0.8594, 0.281], ["Cl", "2i", 0.2647, 0.3447, 0.535], ["Cl", "2i", 0.2605, 0.3814, 0.9312]], "relaxed_in": "r²SCAN+rVV10", "starting_structure": "a calculated one from the Alexandria database"}, "ground_state": {"method": "r²SCAN+rVV10", "program": "dft", "energy_above_hull_meV_per_atom": 58, "magnetic_order": "none"}, "notes_on_the_results": {"notes": ["By Löwdin's projections, Sb's valence shell holds 1.88 s and 2.00 p electrons, of which the p orbital along the axis of Vzz holds 0.75 electrons, and the two across it 0.63 each on average. These counts move charge from anions to cations, so they compare only between sites with like neighbours, and to about 0.03 electron. In our tests an imbalance of under 0.2 electron followed the gradient poorly. In a few test crystals an s electron was worth about −19 mm/s of shift, and a p electron +1."]}, "run_times": {"this_property": ["r²SCAN+rVV10 single point with electric field gradients (12 atoms, 120 k-points): 15 s on 16 vCPUs (Intel Xeon).", "r²SCAN+rVV10 single point (12 atoms, 120 k-points): 15 s on 16 vCPUs (Intel Xeon).", "Together these used 8.0 vCPU-minutes."]}}